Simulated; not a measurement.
{"formula": "YNi4Pd", "space_group": "F-43m", "property": "relaxed structure and formation energy", "method": {"name": "r²SCAN", "program": "dft", "known_error": "On magnetic metals in our tests, it missed measured formation enthalpies by 0.08 eV per atom and volumes by 2% on average. Its competing phases and elements may have used any of our builds. Put on one zero, their energies agreed within 0.13 meV per atom in nine of ten, but about one magnetic run in fifty ended in another state."}, "notes": ["A learned potential took the relaxation's first steps, and DFT finished it. No distortion of lower symmetry was looked for, except any that an order of spins or orbitals brings, so the crystal may be unstable against one.", "The hull is built from a list of measured and predicted phases of these elements, in the same method. Most of those were relaxed by a learned potential and then loosely by DFT, which in a few left the potential's cell as it was.", "In our tests the cohesive energies of 22 transition metals missed by 0.4 eV per atom on average, and a compound carries its elements' errors in proportion.", "The states at the Fermi level are averaged over about 0.1 eV.", "The formation energy is relative to hcp Y (ferromagnetic in r²SCAN, unlike the real metal; the moments lower that metal by about 40 meV per Y atom), ferromagnetic fcc Ni and fcc Pd (ferromagnetic in r²SCAN, unlike the real metal; the moments lower that metal by about 10 meV per Pd atom).", "Our list of phases has no other structure of this formula, so none was compared.", "r²SCAN can give a metal moments that are too large, or that the real one lacks, and can choose the wrong order."], "values": {"formation_energy_eV_per_atom": -0.307, "energy_above_hull_meV_per_atom": 84, "cohesive_energy_eV_per_atom": 4.78, "band_gap_eV": 0.0, "states_at_fermi_level_per_eV_per_atom": 0.96, "unenhanced_sommerfeld_coefficient_mJ_per_K2_per_mol_of_atoms": 2.26, "density_g_per_cm3": 8.77, "volume_Å3_per_atom": 13.57, "magnetic_order": "ferromagnetic", "kind_of_order_is_decided_in_this_method": true, "net_moment_μB_per_formula_unit": 1.92, "dimensions_of_bonding": 3, "is_polar": false, "nearest_neighbours_Å": {"Ni–Ni": 2.41, "Ni–Pd": 2.85, "Y–Ni": 2.85}, "neighbours": {"Y": "12 Ni at 2.85 Å and 4 Pd at 2.98 Å", "Ni": "6 Ni (3 at 2.41 and 3 at 2.46 Å), 3 Pd at 2.85 Å and 3 Y at 2.85 Å [icosahedron]", "Pd": "12 Ni at 2.85 Å and 4 Y at 2.98 Å"}, "lowest_mixture_of_other_formulas": [{"formula": "YNi5", "space_group": "P6/mmm", "share_of_atoms": 0.667, "formation_energy_eV_per_atom": -0.292, "structure_is_from": "the Materials Project"}, {"formula": "YPd3", "space_group": "Pm-3m", "share_of_atoms": 0.222, "formation_energy_eV_per_atom": -0.883, "structure_is_from": "the Materials Project"}, {"formula": "Ni", "share_of_atoms": 0.111}], "energy_above_that_mixture_meV_per_atom": 84}, "structure": {"cell": {"a": 6.88}, "sites": [["Y", "4a", 0, 0, 0], ["Ni", "16e", 0.6237, 0.6237, 0.6237], ["Pd", "4c", 0.25, 0.25, 0.25]], "relaxed_in": "r²SCAN", "before_relaxation": {"source": "a calculated one from the Open Quantum Materials Database", "space_group": "F-43m", "cell": {"a": 6.927}, "sites": [["Y", "4a", 0, 0, 0], ["Ni", "16e", 0.6242, 0.6242, 0.6242], ["Pd", "4c", 0.25, 0.25, 0.25]]}}, "run_times": {"relaxation_and_ground_state": ["The learned potential PET-OMat, first guess at the structure, which DFT may not use (6 atoms): 14 s on 4 vCPUs (Intel Xeon).", "r²SCAN single point, 9 runs: from 5 s (6 atoms, 8×8×8 k-mesh, light settings) to 54 s (12 atoms, 256 k-points, spin-polarised, light settings) on 4 vCPUs (Intel Xeon), summing to 3.9 min.", "r²SCAN single point, 2 runs (12 atoms, 500 k-points, spin-polarised): 17 to 19 s each on 16 vCPUs (AMD EPYC).", "r²SCAN relaxation (6 atoms, 8×8×8 k-mesh, spin-polarised, 4 steps): 23 s on 4 vCPUs (Intel Xeon).", "r²SCAN relaxation, 4 runs (12 atoms, spin-polarised, 5 steps): from 16 s to 24 s (both of those: 256 k-points) on 16 vCPUs (AMD EPYC), summing to 82 s.", "r²SCAN single point (6 atoms, 8×8×8 k-mesh, spin-polarised, light settings): 3.0 min on 4 vCPUs (Intel Xeon).", "r²SCAN single point with band energies (6 atoms, 10×10×10 k-mesh, bands at 108 k-points, spin-polarised): 23 s on 4 vCPUs (AMD EPYC).", "Together these used 63 vCPU-minutes."]}}